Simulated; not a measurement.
{"title": "On bare α-Al₂O₃(0001), Zn(CH₃)₂ converts the oxide: one Al atom leaves with CH₃ ligands, and the rest of the reagent stays", "sort": "conversion", "process": "A model of a step in thermal atomic layer etching. Materials and reagents are varied systematically, so this pair needn't be a known or workable etch.", "surface": "bare α-Al₂O₃(0001). The reacting atom is one of the top Al atoms, chosen for its low coordination. It starts with 3 O as neighbours.", "notation": "Each energy is that of its equation's right side less the left, so it's negative where energy is released. What isn't in square brackets is a gas.", "series": [{"series": "On oxides, Zn(CH₃)₂ converts the oxide: a metal atom leaves with CH₃ ligands, and the rest of the reagent stays", "what_changes": "the surface", "here": "bare α-Al₂O₃(0001)"}, {"series": "On bare α-Al₂O₃(0001), a reagent converts the oxide: one Al atom leaves with CH₃ ligands, and the rest of the reagent stays", "what_changes": "the reagent", "here": "Zn(CH₃)₂"}], "method": {"slab": "The slab was cut from the bulk crystal, with 4 Al–O₃–Al layers, of which the lowest is held. Its back is bare and relaxed. For this record DFT relaxed all but the 35 held atoms of the slab's 140 (Al₅₆O₈₄), in a periodic cell of 12.58 by 12.58 Å at 120° (1.37 nm²) that is 27.5 Å high.", "dft": "Plane-wave PAW DFT in our DFT code, with a cutoff of 570 eV (around which the plane waves fade out), the Γ point alone, Gaussian smearing of 0.02 eV and a dipole correction. Each gas is one molecule in a box, at the same cutoff. Structures were converged on r²SCAN+rVV10's own forces, to 0.03 eV/Å unless a doubt says otherwise, by our optimiser, in which a learned potential only chooses the next point. Each energy is then a single point with a search for lower electronic states, magnetic ones included. The values in HSE06-D3(BJ), rev-vdW-DF2, RPBE and ωB97M-V are such single points on r²SCAN+rVV10's structures, and not those methods' own minima or saddles. RPBE has no dispersion term, so can put a state that dispersion binds, as it does a large adsorbed molecule, far too high.", "search": "Each changed surface was searched with the potential PET-MAD-S 1.6, learned from r²SCAN without spin, with D3(BJ) added, in 480 relaxations from random starts, short hot dynamics, ligands placed anew and hops of anions. Only forms in which every ligand is whole and bonded to some metal atom or the new centre, and no other metal atom has moved by over 1.6 Å, were counted. Those counts include a deeper search, from new starts and with more moves of anions, for the surface with 2 Zn in place of its Al atom, and 1 CH₃ adsorbed. Molecules' shapes and spins were searched with the learned potential OrbMol-v2. DFT relaxed the lowest one or few of each, and its own lowest is given. A lower form may exist."}, "known_errors": ["This sort of step hasn't been checked against measurements on surfaces.", "A search with twice the effort and another seed led DFT to a form of one of the changed surfaces over 0.1 eV lower in 11 of 46 repeated cases (by up to 1.33 eV). Those repeats were made without any deeper search. On halides, slabs with 1.5 to 2.1 times the atoms changed 12 cases' energies by 0.076 eV on average (2.1% of their mean size), and by at most 0.22. VASP, on the same structures and where it found the same total moments, changed 26 cases' energies by 0.035 eV on average (1.3% of their mean size), and by at most 0.18. A finer k-mesh changed 24 cases' energies by 0.007 eV on average (0.2% of their mean size), and by at most 0.08.", "With two or more ligands on the atom, one search alone can miss a far lower form. ", "Molecules and crystals passed our check of the changes between like cases, against measured or tabulated enthalpies, which include the vibrations that these energies lack. r²SCAN+rVV10's mean errors, with their shares of the enthalpies' mean size, were 0.17 eV (5%) for 19 sublimations of halides, 0.10 eV (9%) for 13 gaseous dimers and adducts, 0.31 eV (33%) for 9 gas reactions that each exchange two to four F for Cl (half of it from InF₃ alone) and 0.33 eV (35%) for 4 reactions that form gaseous acetylacetonates. In the first two groups its values mostly lie above the enthalpies. On r²SCAN+rVV10's structures the four shares were 4, 8, 50 and 52% in HSE06-D3(BJ); 11, 10, 39 and 46% in rev-vdW-DF2; 43, 42, 41 and 53% in RPBE; 4, 5, 35 and 24% in ωB97M-V.", "Energies are electronic ones, extrapolated to no smearing, with no zero-point, thermal or entropy terms and no spin–orbit coupling. They hold for this slab and coverage, and the slab's size wasn't varied for this case.", "These are differences between minima. No barrier was calculated, nor any decomposition of the ligands, and each gas is the one written molecule, though some would condense or form larger ones.", "A conversion counts from the free reagent and the bare surface, so it includes the binding of all that stays. The merely adsorbed reagent may lie far lower, so a negative value doesn't show that the oxide is etched."], "values": [{"quantity": "energy of the conversion", "definition": "[the starting surface] + 2 Zn(CH₃)₂ → [the surface with 2 Zn in place of its Al atom, and 1 CH₃ adsorbed] + Al(CH₃)₃", "eV": {"r²SCAN+rVV10": 1.07, "HSE06-D3(BJ)": 0.93, "rev-vdW-DF2": 1.52, "RPBE": 2.16, "ωB97M-V": 1.17}, "agreement": "The 4 methods with dispersion agree on the sign, and span 0.59 eV, or 55% of r²SCAN+rVV10's value. RPBE, without dispersion, has the same sign as r²SCAN+rVV10."}], "states": {"about": "All of these are r²SCAN+rVV10's, unless a key names another method. An atom's number is its place in the cell, and a bonded neighbour is any atom within about 1.3 times the sum of the covalent radii. A slab's gap and edges are those of the whole thin slab at its k-points, surface states and underside included, so they aren't the material's own. Where a molecule has no bound empty level, its LUMO is a state of its box. The dipole is the whole cell's, and is positive where its positive end is on top. Numbers differ from state to state. Positions are those of the reacting atom, its ligands and their bonded neighbours, or of the atoms around a vacancy, with the vacuum along +z.", "each": [{"state": "the starting surface", "formula": "Al₅₆O₈₄", "bonded_neighbours_Å": {"Al139": "O130 1.69, O126 1.69, O118 1.69"}, "bonds_that_tie_it_to_the_surface_Å": {"Al139": [1.69, 1.69, 1.69]}, "bader_charges_e": {"Al139": 2.55}, "gap_eV": {"r²SCAN+rVV10": 5.37, "HSE06-D3(BJ)": 6.18}, "band_edges_from_the_vacuum_eV": {"r²SCAN+rVV10": {"highest_filled": -6.65, "lowest_empty": -1.28}, "HSE06-D3(BJ)": {"highest_filled": -7.37, "lowest_empty": -1.19}}, "dipole_e_Å": 0.01, "positions_Å": "O118 10.56 3.56 12.62; O126 8.71 5.81 12.62; O130 7.69 3.08 12.62; Al139 8.98 4.15 12.76"}, {"state": "Zn(CH₃)₂", "formula": "ZnC₂H₆", "bonded_neighbours_Å": {"Zn1": "C2 1.91, C6 1.91"}, "bader_charges_e": {"Zn1": 0.8, "C6": -0.37}}, {"state": "the surface with 2 Zn in place of its Al atom, and 1 CH₃ adsorbed", "formula": "Al₅₅Zn₂CH₃O₈₄", "other_starts_relaxed_by_dft_lie_higher_by_eV": [0.0, 0.0, 0.01, 0.01], "bonded_neighbours_Å": {"Zn140": "O118 1.81, O126 1.82, O130 1.89", "Zn141": "C142 1.92, O130 1.98, O123 2.03, O116 2.27"}, "bonds_that_tie_it_to_the_surface_Å": {"Zn140": [1.81, 1.82, 1.89], "Zn141": [1.98, 2.03, 2.27]}, "ligands'_bonds_to_metal_atoms_Å": ["CH₃: C142–Zn141 1.92"], "bader_charges_e": {"Zn140": 1.3, "Zn141": 1.06, "C142": -0.34, "sum over the ligands": -0.37}, "gap_eV": {"r²SCAN+rVV10": 4.56, "HSE06-D3(BJ)": 5.52}, "band_edges_from_the_vacuum_eV": {"r²SCAN+rVV10": {"highest_filled": -6.24, "lowest_empty": -1.67}, "HSE06-D3(BJ)": {"highest_filled": -7.09, "lowest_empty": -1.57}}, "dipole_e_Å": -0.31, "positions_Å": "O116 6.05 5.08 12.65; O118 10.69 3.49 12.65; O123 5.12 2.67 12.60; O126 8.68 5.91 12.65; O130 7.58 3.06 12.66; Zn140 9.06 4.17 13.05; Zn141 6.29 3.36 14.12; C142 6.11 3.62 16.01; H143 5.26 4.27 16.23; H144 5.95 2.67 16.52; H145 7.00 4.09 16.44"}, {"state": "Al(CH₃)₃", "formula": "AlC₃H₉", "bonded_neighbours_Å": {"Al1": "C2 1.95, C10 1.95, C6 1.95"}, "bader_charges_e": {"Al1": 2.35, "C2": -0.75, "C6": -0.75, "C10": -0.75}, "homo_lumo_gap_eV": {"r²SCAN+rVV10": 5.76, "HSE06-D3(BJ)": 6.41}, "positions_Å": "Al1 8.61 8.16 8.60; C2 8.59 7.18 6.91; H3 7.78 6.46 6.83; H4 8.52 7.86 6.05; H5 9.53 6.63 6.78; C6 7.42 7.62 10.05; H7 7.60 6.58 10.34; H8 7.52 8.23 10.95; H9 6.37 7.66 9.74; C10 9.84 9.66 8.85; H11 9.34 10.53 9.27; H12 10.62 9.39 9.57; H13 10.35 9.97 7.93"}]}, "run_times": ["r²SCAN+rVV10 relaxation in our DFT code, with the learned potential PET-MAD choosing the steps, 6 runs (140 to 145 atoms): 36 to 186 s each on 16 vCPUs (AMD EPYC, Intel Xeon).", "r²SCAN+rVV10 single point in our DFT code, with a search for lower electronic states, 6 runs (140 to 145 atoms): 47 to 163 s each on 16 vCPUs (AMD EPYC, Intel Xeon, Intel Xeon 6975P-C).", "search for low forms with the learned potential PET-MAD and D3(BJ), 4 runs (142 to 145 atoms): 1,704 to 5,005 s each on 16 vCPUs (AMD EPYC, Intel Xeon).", "search for low forms with the learned potential PET-MAD and D3(BJ) (140 atoms): 2,277 s on 32 vCPUs (Intel Xeon).", "rev-vdW-DF2 single point in our DFT code, with a search for lower electronic states, 2 runs (140 to 145 atoms): 32 to 57 s each on 16 vCPUs (AMD EPYC).", "RPBE single point in our DFT code, with a search for lower electronic states, 2 runs (140 to 145 atoms): 20 to 55 s each on 16 vCPUs (AMD EPYC, AMD EPYC 9755).", "HSE06-D3(BJ) single point in our DFT code, with a search for lower electronic states (140 atoms): 16 s on one H200.", "ωB97M-V single point in our DFT code, with a search for lower electronic states (140 atoms): 20 s on one H200.", "search for a molecule's low forms with the learned potential OrbMol-v2, 2 runs (9 to 13 atoms): 13 to 18 s each on 8 vCPUs (AMD EPYC, Intel Xeon).", "r²SCAN+rVV10 relaxation of a molecule in our DFT code, with the learned potential OrbMol-v2 choosing the steps, 2 runs (9 to 13 atoms): 20 s each on 16 vCPUs (AMD EPYC).", "r²SCAN+rVV10 single point of a molecule in our DFT code, with a search for lower electronic states, 2 runs (9 to 13 atoms): 43 to 50 s each on 8 vCPUs (AMD EPYC).", "rev-vdW-DF2 single point of a molecule in our DFT code, with a search for lower electronic states, 2 runs (9 to 13 atoms): 28 to 33 s each on 8 vCPUs (AMD EPYC).", "RPBE single point of a molecule in our DFT code, with a search for lower electronic states, 2 runs (9 to 13 atoms): 15 to 19 s each on 8 vCPUs (AMD EPYC).", "HSE06-D3(BJ) single point of a molecule in our DFT code, with a search for lower electronic states, 2 runs (9 to 13 atoms): 36 to 41 s each on 8 vCPUs (AMD EPYC).", "a run of our DFT code that needed more memory, 2 runs (9 to 13 atoms): 31 to 50 s each on 8 vCPUs (AMD EPYC).", "ωB97M-V single point of a molecule in our DFT code, with a search for lower electronic states, 2 runs (9 to 13 atoms): 18 to 19 s each on one H200.", "HSE06-D3(BJ) single point in our DFT code, with a search for lower electronic states (145 atoms): 408 s on 16 vCPUs (AMD EPYC 9755).", "ωB97M-V single point in our DFT code, with a search for lower electronic states (145 atoms): 1,015 s on 16 vCPUs (Intel Xeon 6975P-C)."]}